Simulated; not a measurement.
{"formula": "K3Gd(BH4)6", "space_group": "P2_1/c", "property": "electronic permittivity and Born charges", "method": {"name": "HSE06 perturbation theory, with the ions held, on the structure from r²SCAN, in its magnetic order", "program": "dft", "known_error": "In our tests of HSE06 on 15 magnetic insulators, beside four in which it gave no value or didn't finish, the electronic permittivity was typically 6% from the measured one, and no crystal's mean error was much over 10%, except in two compounds of Eu, whose values were 20 and 51% too high."}, "notes": ["The indices and the reflectance, at normal incidence, hold well below the gap and above the vibrations, and the polarisability is by Clausius and Mossotti's relation. A single permittivity is a mean over directions, and the single index and the reflectance follow from the mean electronic permittivity. The principal indices are listed lowest first, and the birefringence is their spread.", "Tensors have x along a and y in the plane of a and b, and a Born tensor is that of the atom at its site's listed position, with a row for each direction of the field. An element's sites are numbered in the structure's order.", "The structure's stability wasn't tested in HSE06.", "The remaining notes are on the crystal's structure and ground state.", "The gap in r²SCAN is typically 20 to 30% too narrow, by our tests.", "r²SCAN can choose the wrong magnetic order, or give one to a crystal that really has none."], "caution": "The crystal's structure or ground state is in some doubt; see the notes after the results.", "structure": {"cell": {"a": 7.705, "b": 8.181, "c": 13.704, "beta": 123.99}, "sites": [["K", "2a", 0, 0, 0], ["K", "4e", 0.2493, -0.0754, 0.7627], ["Gd", "2d", 0.5, 0, 0.5], ["B", "4e", 0.1361, 0.6729, 0.9332], ["B", "4e", 0.2722, 0.2065, 0.9395], ["B", "4e", 0.4015, 0.5277, 0.7693], ["H", "4e", 0.0023, 0.7349, 0.8405], ["H", "4e", 0.0835, 0.2828, 0.3871], ["H", "4e", 0.1454, 0.5256, 0.9179], ["H", "4e", 0.2846, 0.5712, 0.7993], ["H", "4e", 0.1019, 0.688, 0.0089], ["H", "4e", 0.3065, 0.7361, 0.9672], ["H", "4e", 0.3309, 0.0654, 0.9596], ["H", "4e", 0.3536, 0.2236, 0.535], ["H", "4e", 0.328, 0.2294, 0.3801], ["H", "4e", 0.4324, 0.6416, 0.7241], ["H", "4e", 0.3267, 0.0902, 0.2056], ["H", "4e", 0.5706, 0.4852, 0.8573]], "relaxed_in": "r²SCAN", "starting_structure": "a calculated one from the Materials Project"}, "values": {"electronic_permittivity": 2.51, "refractive_index": 1.59, "principal_refractive_indices": [1.581, 1.585, 1.59], "birefringence": 0.009, "reflectance_below_the_gap": 0.051, "electronic_polarisability_Å3_per_formula_unit": 28.7, "electronic_permittivity_tensor": [[2.5, 0, 0], [0, 2.53, 0], [0, 0, 2.51]], "born_charges_e": [{"site": "K1", "mean": 1.22, "tensor": [[1.21, -0.04, -0.08], [0.07, 1.25, 0.01], [0.07, 0.02, 1.2]]}, {"site": "K2", "mean": 1.22, "tensor": [[1.22, -0.02, 0.02], [-0.04, 1.22, -0.04], [-0.03, -0.07, 1.21]]}, {"site": "Gd", "mean": 3.23, "tensor": [[3.18, -0.06, 0.05], [0.03, 3.29, 0.07], [-0.01, 0.06, 3.23]]}, {"site": "B1", "mean": 0.23, "tensor": [[0.32, -0.05, -0.07], [-0.08, 0.17, 0], [-0.04, -0.03, 0.21]]}, {"site": "B2", "mean": 0.24, "tensor": [[0.3, 0.02, 0.13], [0.06, 0.26, 0.02], [0.11, 0.01, 0.16]]}, {"site": "B3", "mean": 0.2, "tensor": [[0.13, 0.04, -0.07], [0.04, 0.19, 0.01], [-0.05, 0.04, 0.29]]}, {"site": "H1", "mean": -0.29, "tensor": [[-0.21, 0.07, -0.11], [0.06, -0.25, 0.15], [-0.07, 0.13, -0.41]]}, {"site": "H2", "mean": -0.35, "tensor": [[-0.56, -0.01, -0.23], [0.05, -0.23, 0.01], [-0.21, -0.02, -0.27]]}, {"site": "H3", "mean": -0.39, "tensor": [[-0.44, 0.25, -0.07], [0.21, -0.55, -0.03], [-0.1, 0.01, -0.17]]}, {"site": "H4", "mean": -0.36, "tensor": [[-0.42, 0.09, 0.19], [0.09, -0.17, 0.01], [0.25, -0.01, -0.49]]}, {"site": "H5", "mean": -0.32, "tensor": [[-0.4, 0.08, 0.24], [0.1, -0.19, -0.05], [0.17, -0.01, -0.37]]}, {"site": "H6", "mean": -0.37, "tensor": [[-0.66, 0.02, -0.14], [0.1, -0.29, 0.03], [-0.15, 0.02, -0.17]]}, {"site": "H7", "mean": -0.32, "tensor": [[-0.19, 0.03, -0.02], [0.07, -0.61, 0.04], [-0.01, 0.01, -0.16]]}, {"site": "H8", "mean": -0.37, "tensor": [[-0.22, 0.18, -0.1], [0.16, -0.49, 0.25], [-0.04, 0.19, -0.4]]}, {"site": "H9", "mean": -0.36, "tensor": [[-0.39, 0.25, 0.07], [0.3, -0.48, 0], [0.04, 0.05, -0.22]]}, {"site": "H10", "mean": -0.29, "tensor": [[-0.24, -0.12, 0.1], [-0.1, -0.35, 0.11], [0.12, 0.15, -0.28]]}, {"site": "H11", "mean": -0.3, "tensor": [[-0.16, 0, 0.02], [0.02, -0.34, 0.16], [0, 0.21, -0.41]]}, {"site": "H12", "mean": -0.39, "tensor": [[-0.28, 0.04, 0.05], [0.05, -0.15, 0.09], [-0.01, 0.09, -0.73]]}]}, "ground_state": {"method": "r²SCAN", "program": "dft", "energy_above_hull_meV_per_atom": 5, "magnetic_order": "ferromagnetic", "kind_of_order_is_decided_in_this_method": false}, "notes_on_the_results": {"notes": ["The remaining notes are on the crystal's structure and ground state.", "The crystal's relaxation moved far from the starting structure.", "The magnetic order is undecided, since the lowest states are too close to rank with confidence. The spins lie 7.7 Å or more apart and hardly couple, so they would be paramagnetic at all but the lowest temperatures."]}, "run_times": {"this_property": ["HSE06 single point (68 atoms, 4 k-points, spin-polarised): 23 s on 16 vCPUs (AMD EPYC).", "HSE06 DFPT permittivity and Born charges with their ground state (68 atoms, 4 k-points, further k-points of its own for the field's response, spin-polarised): 5.0 min on 32 vCPUs (Intel Xeon).", "Together these used 2.8 vCPU-hours."]}}